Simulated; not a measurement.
{"formula": "RbScGeBr6", "space_group": "P312", "property": "electric field gradients and quadrupole couplings", "method": {"name": "r²SCAN+rVV10", "program": "dft", "known_error": "In our tests on 74 crystals, 83 quadrupole couplings of various elements lay typically 10% from the measured ones, and within 25% four times in five, though small ones can be far off."}, "notes": ["The gradients are for atoms at rest. Vzz is the tensor's principal value of largest size. A coupling is the size of eQVzz/h, for the isotope's tabulated quadrupole moment Q (Stone, IAEA, INDC(NDS)-0833, 2021).", "The remaining notes are on the crystal's structure and ground state.", "The gap of a halide in r²SCAN+rVV10 is typically 25 to 35% too narrow, by our tests."], "structure": {"cell": {"a": 7.058, "c": 7.312}, "sites": [["Rb", "1a", 0, 0, 0], ["Sc", "1d", "1/3", "2/3", 0.5], ["Ge", "1f", "2/3", "1/3", 0.5], ["Br", "6l", 0.0143, 0.3781, 0.7123]], "relaxed_in": "r²SCAN+rVV10", "starting_structure": "a calculated one from the Alexandria database"}, "values": {"sites": {"Rb": {"Vzz_1e21_V_per_m2": -1.68, "asymmetry": 0.0, "isotope": "87Rb", "quadrupole_coupling_size_MHz": 5.44, "highest_NQR_line_MHz": 2.72}, "Sc": {"Vzz_1e21_V_per_m2": -0.24, "asymmetry": 0.0, "isotope": "45Sc", "quadrupole_coupling_size_MHz": 1.3, "highest_NQR_line_MHz": 0.279}, "Ge": {"Vzz_1e21_V_per_m2": -0.171, "asymmetry": 0.0, "isotope": "73Ge", "quadrupole_coupling_size_MHz": 0.812, "highest_NQR_line_MHz": 0.135}, "Br": {"Vzz_1e21_V_per_m2": -14.2, "asymmetry": 0.46, "Vzz_axis": "at 89° to its shortest bond (to Sc)", "isotope": "79Br", "quadrupole_coupling_size_MHz": 106, "highest_NQR_line_MHz": 54.7}}}, "ground_state": {"method": "r²SCAN+rVV10", "program": "dft", "energy_above_hull_meV_per_atom": 34, "magnetic_order": "none"}, "notes_on_the_results": {"notes": ["By Löwdin's projections, Br's p orbital along the axis of Vzz holds 1.91 electrons, and the two across it 1.76 each on average. These counts move charge from anions to cations, so they compare only between sites with like neighbours, and to about 0.03 electron. In our tests an imbalance of under 0.2 electron followed the gradient poorly."]}, "run_times": {"this_property": ["r²SCAN+rVV10 single point with electric field gradients (9 atoms, 150 k-points): 25 s on 4 vCPUs (Intel Xeon).", "r²SCAN+rVV10 single point (9 atoms, 150 k-points): 32 s on 4 vCPUs (Intel Xeon).", "Together these used 3.8 vCPU-minutes."]}}